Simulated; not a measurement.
{"formula": "TaFe4Ga", "space_group": "F-43m", "property": "electric field gradients and quadrupole couplings", "method": {"name": "r²SCAN", "program": "dft", "known_error": "In our tests on 74 crystals, none a known magnet or with a U, 83 quadrupole couplings lay typically 10% from the measured ones, but small ones can be far off, and in four salts with nearly degenerate d orbitals Fe's Mössbauer splittings were mostly 1.6 to 3 times too large."}, "notes": ["The gradients are for atoms at rest. Vzz is the tensor's principal value of largest size.", "Spin–orbit coupling is left out, which can move the gradients at and beside Ta. In our tests it moved some heavy elements' by next to nothing, and Bi's in Bi₂Se₃ by over half.", "The gradients are those of the magnetic state, whose order, uneven filling of the orbitals or slight distortion can give a site a gradient or an asymmetry that the structure's symmetry forbids. Where it makes a site's atoms differ, the largest is given.", "The remaining notes are on the crystal's structure and ground state.", "r²SCAN puts the magnetic metals Cr, Fe and Co too low in energy beside many of their compounds, so one that has been made can seem unstable, most of all where that element is among its competing phases.", "The magnetic orders were compared without spin–orbit coupling, which is strong on Ta, and can change which is lowest.", "r²SCAN can give a metal moments that are too large, or that the real one lacks, and can choose the wrong order."], "values": {"sites": {"Ta": {"Vzz_1e21_V_per_m2": 0.0}, "Fe": {"Vzz_1e21_V_per_m2": -9.33, "asymmetry": 0.0, "Vzz_axis": "along ⟨111⟩"}, "Ga": {"Vzz_1e21_V_per_m2": 0.0}}}, "structure": {"cell": {"a": 6.768}, "sites": [["Ta", "4a", 0, 0, 0], ["Fe", "16e", 0.6246, 0.6246, 0.6246], ["Ga", "4c", 0.25, 0.25, 0.25]], "relaxed_in": "r²SCAN", "starting_structure": "a calculated one from the Alexandria database"}, "ground_state": {"method": "r²SCAN", "program": "dft", "energy_above_hull_meV_per_atom": 93, "magnetic_order": "ferrimagnetic"}, "notes_on_the_results": {"notes": ["Among the atoms of Fe, Vzz lies along 4 different directions.", "By Löwdin's projections, Fe's d orbitals hold 6.80 electrons, and dxy + dx²−y² − (dxz + dyz)/2 − dz² is −0.17, with z along the axis of Vzz. These counts move charge from anions to cations, so they compare only between sites with like neighbours, and to about 0.03 electron. A positive imbalance makes Vzz more positive, but uneven p orbitals, which aren't counted, often outweigh it."]}, "run_times": {"this_property": ["r²SCAN single point with electric field gradients, 2 runs (6 atoms, spin-polarised): 43 s (13×13×13 k-mesh) and 84 s (17×17×17 k-mesh) on 4 vCPUs (AMD EPYC).", "r²SCAN single point (6 atoms, 11×11×11 k-mesh, spin-polarised): 35 s on 4 vCPUs (AMD EPYC).", "Together these used 11 vCPU-minutes."]}}